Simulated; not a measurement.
{"property": "adsorption energy", "adsorbate": "CO", "adsorbate_name": "carbon monoxide", "adsorbate_formula": "CO", "surface": "α-quartz SiO₂(10-10) with 7.6 vicinal silanols per nm²", "series": ["Adsorption of CO on hydroxylated SiO₂, changing its form and face"], "definition": "The energy of the slab with one adsorbate, less those of the relaxed clean slab and the free adsorbate, so that a negative one means binding. It has no zero-point, thermal or spin–orbit term.", "method": "Plane-wave PAW DFT, with a dipole correction and Gaussian smearing of 0.01 eV, extrapolated to none. r²SCAN+rVV10 relaxed the slabs at a cutoff of 570 eV with the Γ point. rev-vdW-DF2, RPBE-D3, HSE06-D3 and ωB97M-V are self-consistent single points on those structures, at 510 eV (570 for ωB97M-V). D3 is the dftd3 library's, with zero damping for RPBE and Becke–Johnson damping for HSE06. The free adsorbate is in a box, at Γ. The DFT code's cutoffs are the middle of a smooth edge, and its single points have its search for lower electronic states. The slab's runs have no spin, and that with the adsorbate was tested for a magnetic state.", "slab": "The slab was cut from the bulk crystal, with six planes of Si. Its lowest layers are held at the bulk's places, and their cut bonds are capped with OH. Its top was annealed with the learned potential PET-MAD-S 1.6, and r²SCAN+rVV10 then chose among several forms. Its cell has 30 Si, 70 O and 20 H, and one adsorbate on one side, which is 0.76 per nm².", "search": "The learned potential PET-MAD with D3 proposed poses from 80 starts and 24 further moves. DFT took a few steps in 10 trials, and went on to relax 4. The search was for the whole molecule, and didn't look for its reactions, whose products may lie much lower. Starts were put in contact, so a barrier may lie between the gas and a structure here.", "known_errors": "Against 14 measured energies of small molecules on hydroxylated silica, r²SCAN+rVV10 failed our check. It missed them by 0.51 eV on average (95% of their mean), mostly binding too strongly, and changes between like cases by 0.30 eV (326%). The other methods' errors in the energies were 83% in rev-vdW-DF2, 78% in RPBE-D3, 101% in HSE06-D3 and 93% in ωB97M-V. All but one of those cases set a powder against the best site of a small patch of glass, which has deep hollows and strained Si. They leave out additions across a Si–O bond, by a rule made after the first results. On quartz, the one crystal, r²SCAN+rVV10's error was 5%. In 76 adsorptions of molecules on silicon and, less often, its oxide and nitride, mostly weak ones, the mean differences from our values corrected to CCSD(T) were 8% (0.05 eV) for r²SCAN+rVV10, 10% for rev-vdW-DF2, 12% for ωB97M-V, 15% for RPBE-D3 and 17% for HSE06-D3. In 70 random cases, two searches that were at least as thorough as this one differed by over 0.05 eV in five (by up to 1.2 eV, or about 50%), and in a sixth only one of them found a minimum with the molecule whole. So a lower structure is missed in a few per cent or more. In 25 cases, 1.3 to 2 times the area moved the energy by 0.02 eV on average (1%), and 0.19 at most. In 27 cases on nine crystalline faces, a slab half as thick again moved it by 0.01 eV on average (1%) and 0.08 at most, but on rutile TiO₂(110) the thickness moved it by up to 0.3 eV (12%).", "adsorption_energy_eV": {"r²SCAN+rVV10": -0.2, "rev-vdW-DF2": -0.16, "RPBE-D3": -0.16, "HSE06-D3": -0.21, "ωB97M-V": -0.19}, "agreement": "The 5 functionals agree on the sign. They span 0.05 eV, or 25% of r²SCAN+rVV10's value.", "in_r²SCAN+rVV10": {"geometry": {"about": "A bond here is a distance within 0.4 Å of the sum of two covalent radii, or 0.3 Å with H.", "binding": "No atom of it is within bonding distance of the surface, and it has no ordinary hydrogen bond.", "pair_that_comes_nearest_to_a_bond_ang": {"adsorbate C to surface H": 2.08}, "height_of_its_lowest_C_over_the_outermost_O_ang": 1.79, "its_most_changed_bonds_free_and_adsorbed_ang": {"C–O": [[1.126, 1.123]]}, "largest_move_in_the_slab_but_for_H_ang": {"O": 0.27}, "shortest_distance_to_its_periodic_images_ang": 10.46}, "parts_of_the_energy_eV": {"straining_the_slab": 0.09, "straining_the_adsorbate": 0.0, "joining_the_two_in_those_shapes": -0.29}, "rVV10's_term_within_the_whole_eV": -0.1, "bader_charges_e": {"net_on_the_adsorbate's_atoms": 0.02}, "dipole_of_the_free_adsorbate_debye": 0.18, "shift_of_the_vacuum_level_on_adsorption_eV": -0.21, "vibrations": {"about": "Harmonic and unscaled. The slab is fixed. Modes against the surface are rough, and those under 100 cm⁻¹ aren't listed.", "free_per_cm": [2196], "adsorbed_per_cm": [2222, 184, 137], "change_of_zero_point_energy_on_adsorption_eV": 0.03}, "structure": {"about": "In Å, from the slab's nearest atom, with z along the outward normal.", "cell_ang": [[11.121, 0.0, 0.0], [0.937, 11.766, 0.0], [0.0, 0.0, 26.0]], "adsorbate": ["C -1.06 1.20 1.32", "O -1.75 1.77 2.00"], "nearest_atoms_of_the_slab": ["H 0.00 0.00 0.00", "H -3.28 0.35 -0.36", "O -2.90 -0.55 -0.30", "O 0.60 -0.41 -0.65", "O -3.79 1.98 -0.65", "O 0.91 2.10 -1.45", "O 0.00 4.19 -0.30", "O -1.59 2.64 -1.92", "Si -0.13 3.31 -1.65", "H -4.72 2.09 -0.38"]}}, "orbital_levels_from_the_vacuum_eV": {"about": "A thin slab's edges differ from a thick crystal's, and may be those of either face. An empty level within 1.2 eV of the vacuum is left out.", "r²SCAN+rVV10": {"clean_slab_over_the_whole_zone": {"highest_filled": -8.49, "lowest_empty": -2.05}, "free_adsorbate": {"highest_filled": -9.43, "lowest_empty": -1.61}, "with_the_adsorbate_on_the_mesh": {"highest_filled": -8.22, "lowest_empty": -2.26, "shares_of_those_on_the_adsorbate": [0.01, 0.89]}}, "HSE06": {"clean_slab_over_the_whole_zone": {"highest_filled": -9.4, "lowest_empty": -1.85}, "free_adsorbate": {"highest_filled": -10.32}, "with_the_adsorbate_on_the_mesh": {"highest_filled": -9.14, "lowest_empty": -1.68, "shares_of_those_on_the_adsorbate": [0.01, 0.64]}}}, "runs_below": "They are those on the slab with its adsorbate, and any that ran out of memory. The references' had like inputs, and are left out with their warnings. The first steps were stopped after six on purpose, which the DFT code can call a failure.", "run_times": ["search for poses with the learned potential PET-MAD-S 1.6.0 and D3 (122 atoms): 1,238 s on 16 vCPUs (AMD EPYC).", "r²SCAN+rVV10 first steps from several poses in the DFT code, 3 runs (122 atoms): 204 to 386 s each on 8 vCPUs (Intel Xeon).", "r²SCAN+rVV10 relaxation, 4 runs (122 atoms): 82 to 233 s each on 8 vCPUs (AMD EPYC, Intel Xeon).", "r²SCAN+rVV10 forces at displaced structures, for vibrations, in the DFT code (122 atoms): 500 s on 8 vCPUs (Intel Xeon).", "r²SCAN+rVV10 single point (122 atoms): 295 s on 8 vCPUs (Intel Xeon).", "rev-vdW-DF2 and RPBE single points (122 atoms): 28 s on 8 vCPUs (AMD EPYC).", "HSE06 single point (122 atoms): 155 s on 8 vCPUs (AMD EPYC).", "ωB97M-V single point (122 atoms): 1,307 s on 8 vCPUs (Intel Xeon)."]}